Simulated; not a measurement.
{"formula": "Bi2AsTe", "space_group": "R-3m", "property": "surface energy and work function", "of": {"face": "(0 0 0 1)", "termination": "half a plane of Te, with Bi at 1.90 Å beneath it as cut"}, "method": {"name": "r²SCAN+rVV10 on a slab", "program": "dft", "known_error": "In our r²SCAN tests, work functions were 0.2 eV too low on average and up to 0.7 (37 faces of 16 crystals), and five elements' mean surface energies within 21% of measurement; compounds' are untested."}, "notes": ["The surface stress is rough: in our test on one face of a metal, it went from 0.8 to 1.9 N/m with the mesh and the thickness.", "The cut leaves half of one plane on each side, and a face that ends in a whole plane can have very different values.", "The cut breaks 17.1 Bi–Te (3.22 Å) bonds per nm², for the two new faces together.", "The slab is bare and stoichiometric. A learned potential (PET-OMat) chose its cut and starting positions, from which r²SCAN+rVV10 relaxed it. A reconstruction may have been missed, and no other thickness was tried.", "The values leave out spin–orbit coupling."], "values": {"surface_energy_J_per_m2": 0.48, "work_function_eV": 4.49, "tensile_surface_stress_averaged_over_directions_N_per_m": 1.1, "outer_atoms_move_out_from_slab_middle_A": {"Te": 0.04}}, "structure": {"cell": {"a": 4.495, "c": 20.328}, "sites": [["Bi", "6c", 0, 0, 0.2602], ["As", "3a", 0, 0, 0], ["Te", "3b", 0, 0, 0.5]], "relaxed_in": "r²SCAN+rVV10", "starting_structure": "a calculated one from the Alexandria database", "slab": {"atoms": 16, "thickness_A": 13.6, "surface_cell": {"a": 4.5, "b": 7.79, "gamma": 90.0}}}, "ground_state": {"method": "r²SCAN+rVV10", "program": "dft", "energy_above_hull_meV_per_atom": 95, "magnetic_order": "none"}, "notes_on_the_results": {"notes": ["Another cut of this face gives 0.46 J/m², as the mean of its two sides.", "The remaining notes are on the crystal's structure and ground state.", "Spin–orbit coupling takes the ground state's density of states at the Fermi level from 0.54 to 0.41 per eV per atom."]}, "run_times": {"this_property": ["The learned potential PET-OMat, first guess at the structure, which DFT may not use (4 atoms): 8 s on 4 vCPUs (AMD EPYC).", "The learned potential PET-OMat, screening and relaxations of candidate slabs, 4 runs (at most 112 atoms): from 26 s (1 face) to 2.2 min (13 faces) on 16 vCPUs, summing to 3.9 min.", "r²SCAN+rVV10 relaxation in a fixed cell, 4 runs (cell with vacuum): from 11 s (8 atoms, 81 k-points, 5 steps) to 54 s (32 atoms, 27 k-points, 9 steps) on 16 vCPUs (AMD EPYC), summing to 2.1 min.", "r²SCAN+rVV10 single point, 4 runs: from 20 s (8 atoms, 910 k-points) to 55 s (32 atoms, 52 k-points, cell with vacuum) on 16 vCPUs (AMD EPYC), summing to 2.1 min.", "r²SCAN+rVV10 single point, 4 runs: from 12 s (8 atoms, 169 k-points, cell with vacuum) to 1.8 min (4 atoms, 1,911 k-points) on 4 vCPUs, summing to 3.4 min.", "Together these used 2.4 vCPU-hours.", "These runs were for 4 cuts of its faces together."]}}